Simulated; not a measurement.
{"formula": "MgCd2S3", "space_group": "Imm2", "property": "point defect", "of": {"defect": "F on S's site", "site": ["S", "2b", 0, 0.5, 0.2676]}, "method": {"name": "HSE06 supercell at one k-point, with the atoms held where r²SCAN left them after a search in PBEsol, and corrected for its size", "program": "VASP 6.6.1, with our DFT code for the band gap and the permittivities, and pydefect 0.10.1 for the correction", "known_error": "Twenty donors' levels were 0.13 eV from measured ones on average, but the eight deeper than 0.1 eV were 0.3 off and the worst 1.2."}, "notes": ["Only the nearest neighbours are listed, so longer bonds may be left out.", "The remaining notes are on the crystal's structure and ground state.", "The gap in r²SCAN is typically 20 to 30% too narrow, by our tests."], "caution": "Some of these results are doubtful; see the notes after them.", "values": {"host_band_gap_eV": 2.78, "stable_charges": null, "transition_levels": [{"charges": "+1/-1", "above_valence_band_eV": null, "below_conduction_band_eV": null}]}, "structure": {"cell": {"a": 4.107, "b": 12.308, "c": 5.796}, "sites": [["Mg", "2a", 0, 0, 0], ["Cd", "4d", 0, 0.3347, 0.0031], ["S", "2b", 0, 0.5, 0.2676], ["S", "4d", 0, 0.162, 0.2444]], "relaxed_in": "r²SCAN", "starting_structure": "a calculated one from the Alexandria database"}, "ground_state": {"method": "r²SCAN", "program": "our DFT code", "energy_above_hull_meV_per_atom": 12, "magnetic_order": "none"}, "notes_on_the_results": {"notes": ["Charges from +1 to −1 were calculated, in a supercell of 48 atoms whose images lie 10.1 Å apart. There, at one mean-value k-point, away from Γ, VASP relaxed 13 defect structures with PBEsol, and then, with r²SCAN, the best at each charge that the defect held. A relaxation stops, often at its first step in the second functional, once it is predicted to gain under 4 meV more in the first or 8 meV in the second, and that gain is counted. One that runs out of steps may have up to 50 meV left. The size correction (after Kumagai and Oba) uses a static permittivity of 7.9 to 8.0 by axis. Of two sites it is on the one that is lowest at a charge of +1, by 0.48 eV in PBEsol. Its other charges were started only there, and on another site its levels may differ.", "VASP then ran HSE06 on four of the defect's structures and on the perfect cell, with the atoms held. Those are the states that were stable in r²SCAN or might become so, and the hybrid hasn't tested any other charge. The valence-band top is the perfect cell's highest level, moved by r²SCAN's step from its k-point to the true top, and the gap of 2.8 eV is HSE06's by our DFT code.", "As the Fermi level rises through the gap, the defect's charge seems to go from +1 to −1. (+1/−1) isn't settled: at a charge of 0, the study in r²SCAN, with self-interaction taken out, traps its electron, and the hybrid binds it less than that study does, and by under 0.6 eV if at all, on a structure from that study. Whatever that state's energy, the charges +1 and −1 cross 2.46 eV above the valence-band top and 0.32 eV below the conduction-band bottom, so the donor level is at least that deep. The charge of −1 may not be stable at all, since the state at a charge of 0 may lie lower.", "Counting from the valence-band top, the study from r²SCAN's energies, in the same gap, has (+1/−1) at 2.32 eV.", "At a charge of +1, it has 2 Mg at 1.94 Å, where S had 2 Mg at 2.46 Å and 2 Cd at 2.55 Å (of which 2 Cd are now 3.61 Å away), and lies 0.7 Å off the site. At a charge of −1, it has 2 Mg at 1.90 Å, where S had 2 Mg at 2.46 Å and 2 Cd at 2.55 Å (of which 2 Cd are now 3.17 to 3.22 Å away), and lies 1.3 Å off the site.", "These further numbers aren't settled. A state at a charge of 0 isn't counted, since a carrier is bound less than in r²SCAN with its self-interaction taken out. If it is counted, then by HSE06's own states, at +1, 0 and −1, the metastable (+1/0) lies 0.01 eV below the conduction-band bottom.", "HSE06 often makes so wide a gap too narrow, by a few tenths of an eV or, in the widest, by over 2 eV, so levels may lie further from one edge or both than is given, and one just inside the true gap may be missed.", "Another form of this crystal is 5 meV per atom lower, so this one may be unstable to a distortion that this supercell can't hold."]}, "run_times": {"this_property": ["Our DFT code, r²SCAN single point (6 atoms, 64 k-points): 7 s on 4 vCPUs (AMD EPYC).", "Our DFT code, HSE06 single point (6 atoms, 72 k-points): 27 s on 16 vCPUs (AMD EPYC).", "Our DFT code, r²SCAN single point with band energies (6 atoms, 135 k-points, bands at 4 k-points): 7 s on 4 vCPUs (AMD EPYC).", "Our DFT code, r²SCAN DFPT Γ-point phonons, permittivity and Born charges with their ground state (6 atoms, 120 k-points, further k-points of its own for the field's response): 30 s on 16 vCPUs (AMD EPYC).", "pydefect, finite-size charge corrections, 17 runs: 2 to 3 s each on 4 vCPUs, summing to 39 s.", "Its runs, timed or not, include those on the perfect crystal, and the semilocal search for the defect's structures."]}}